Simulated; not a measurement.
{"material": "amorphous Al₇₉La₁₆Ti₅ oxide", "nominal_atomic_percent": {"Al": 31.29, "La": 6.34, "O": 60.4, "Ti": 1.98}, "how_its_cells_were_made": "The learned potential PET-MAD-S 1.6 cooled 6 melts of about 101 atoms (starting temperature 3100 to 3400 K) at 68 to 76 K/ps, with its pressure corrected to DFT's, to 45% of their starting temperature, and then to 300 K in a few ps. VASP, in r²SCAN+rVV10 without spin, then relaxed each glass's atoms and volume at 0 K. Springs kept the hot anions from pairing. So fast a quench leaves more disorder than a real glass has, and the composition may really crystallise or unmix.", "cells": 6, "density": {"method": "The volume that VASP's r²SCAN+rVV10 gave after the learned potential's quench.", "known_error": "It was 4% from the measured density (root mean square) in 45 oxide glasses and dense films.", "g_per_cm3": 3.94}, "thermal_conductivity": {"method": "Calculated by the harmonic theory of Allen and Feldman, in r²SCAN+rVV10 without spin, by our plane-wave PAW DFT code. That relaxed each cell's atoms again at its volume, to 0.003 eV/Å, and found its force constants by perturbation theory, at 500 eV and Γ. They were interpolated to 4×4×4 wavevectors, with the long-ranged forces of the Born charges. A mode's diffusivity sums its couplings to the others by the heat flux, and we gave that sum's delta function a Gaussian's standard deviation of 1.4 meV, which is four spacings of the lower half of the modes. The modes have Bose–Einstein statistics, and the structure is frozen at every temperature. Anharmonicity, the long free paths of sound waves, any electrons' heat and a film's interfaces are left out.", "known_error": "It usually reads low, and it failed its check on films. For about 55 bulk oxide glasses at room temperature, it gave a median 0.8 of the measured value, and 0.65 to 1.1 for eight in ten. About a quarter of those were measured as diffusivities, which we multiplied by our own heat capacities. For 19 oxide and nitride films the median was 0.8 too, but that range was 0.5 to 1.6, and it predicted the changes between one laboratory's films no better than assuming none. In–Zn and In–Ga–Zn oxides read 0.45 to 0.75, and no oxide of Hf or Zr could be checked. Other temperatures are nearly unchecked, and the cold values can be much lower still, as Si₃N₄'s was at 100 K.", "numerical_tests": "In tests on three to fourteen oxide cells each, other k-points, a higher cutoff or HSE06 moved the value at 300 K by under 2%. Twice the atoms moved Al₂O₃'s by 2%, and SiO₂'s by −1 ± 8%. VASP's force constants, with our own sum, agreed within 3% in two cells.", "cautions": ["Some of these results are doubtful; see the notes after them."], "at_300_k_w_per_m_k": 1.15, "its_standard_error_over_the_cells": 0.01, "by_cell_at_300_k_w_per_m_k": {"1": 1.12, "2": 1.14, "3": 1.17, "4": 1.16, "5": 1.12, "6": 1.2}, "thermal_diffusivity_at_300_k_mm2_per_s": 0.48, "by_temperature_w_per_m_k": {"100 K": 0.457, "150 K": 0.707, "200 K": 0.901, "250 K": 1.05, "300 K": 1.15, "400 K": 1.29, "500 K": 1.37, "600 K": 1.41}, "notes_on_the_results": {"cautions": ["In cell 4, some interpolated modes away from Γ are imaginary, and are left out."]}}, "minimum_thermal_conductivity": {"method": "Cahill and Pohl's formula, for comparison, with the speeds of sound from Voigt's averages of VASP's r²SCAN+rVV10 elastic constants. For those a learned potential proposed how the ions follow a strain.", "known_error": "For about 75 oxides and nitrides, the value at 300 K was a median 1.0 times the measured one, and 0.7 to 1.6 for eight in ten. Such cells' Young's moduli average about a fifth under the measured ones, so the speeds are probably a tenth low.", "longitudinal_and_transverse_speeds_km_per_s": [6.65, 3.55], "at_300_k_w_per_m_k": 1.2, "at_high_temperature_w_per_m_k": 1.5}, "thermodynamics": {"method": "Our harmonic sums over the same r²SCAN+rVV10 modes of our DFT code, at constant volume.", "known_error": "They weren't checked against measurements. They leave out anharmonicity, expansion, the glass transition and the configurational entropy.", "heat_capacity_j_per_g_k": {"100 K": 0.201, "150 K": 0.332, "200 K": 0.446, "250 K": 0.537, "300 K": 0.609, "400 K": 0.705, "500 K": 0.763, "600 K": 0.799}, "vibrational_entropy_at_300_k_j_per_k_and_mole_of_atoms": 15.3, "zero_point_energy_mev_per_atom": 83.8}, "vibrations": {"method": "Our sums over the same harmonic r²SCAN+rVV10 modes and Allen–Feldman diffusivities of our DFT code, with the cells pooled. A participation ratio is 1 where all atoms share a mode's energy equally.", "known_error": "They weren't checked against measurements. In four cells of various glasses, VASP's wavenumbers agreed within about 5 cm⁻¹ (root mean square). So small a cell describes the lowest band poorly, and overstates a localised mode's participation ratio.", "columns": ["per cent of the modes", "their mean diffusivity in mm²/s", "per cent of the conductivity at 300 K", "their mean participation ratio at Γ", "per cent of the infrared intensity at Γ, by the Born charges of every cell"], "by_wavenumber_per_cm": {"0 to 100": [4.9, 0.747, 11.3, 0.12, 1.1], "100 to 200": [12.5, 0.553, 20.4, 0.36, 4.2], "200 to 300": [14.5, 0.532, 21.1, 0.48, 6.7], "300 to 400": [15.0, 0.509, 18.7, 0.47, 10.9], "400 to 500": [12.5, 0.452, 12.0, 0.45, 13.8], "500 to 600": [11.0, 0.372, 7.3, 0.4, 15.7], "600 to 700": [10.4, 0.304, 4.6, 0.35, 18.8], "700 to 800": [9.2, 0.252, 2.7, 0.27, 16.5], "800 to 900": [7.1, 0.25, 1.6, 0.21, 8.8], "900 to 1000": [2.6, 0.188, 0.4, 0.08, 3.1], "1000 to 1100": [0.3, 0.048, 0.0, 0.02, 0.4]}}, "dielectric_response": {"method": "Perturbation theory in r²SCAN+rVV10 by our DFT code, on a shifted 2×2×2 mesh, with the ions' part from the harmonic modes at Γ. One soft mode can dominate that part in a cell, so these are medians over every cell.", "known_error": "These weren't themselves checked against measurements. In 356 oxide cells both constants were a median 2% above those of a method in VASP, whose static constant erred by about 25% against measured oxides. That one was 1.6 to 1.8 times too high for five of nine films with much La or Zr, and only 0.4 to 0.6 of the four highest measured constants, those of Nb₂O₅, SrTa₂O₆, LaLuO₃ and a bismuth borate.", "electronic_dielectric_constant": 3.2, "static_dielectric_constant": 12.3, "mean_born_charges_e": {"Al": 2.8, "La": 4.01, "O": -2.0, "Ti": 4.03}}, "run_times": ["r²SCAN+rVV10 relaxation, perturbation theory with a field and Allen–Feldman sums in our DFT code, 6 runs (101 atoms): 363 to 463 s each on 16 vCPUs (AMD EPYC)."]}